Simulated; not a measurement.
{"formula": "BaCaAg2Sb2", "space_group": "P-3m1", "property": "surface energy and work function", "of": {"face": "(1 0 -1 0)", "termination": "half a plane of BaCa, with AgSb at 1.38 Å beneath it as cut"}, "method": {"name": "r²SCAN+rVV10 on a slab", "program": "dft", "known_error": "In our r²SCAN tests, work functions were 0.2 eV too low on average and up to 0.7 (37 faces of 16 crystals), and five elements' mean surface energies within 21% of measurement; compounds' are untested."}, "notes": ["The surface stress is rough: in our test on one face of a metal, it went from 0.8 to 1.9 N/m with the mesh and the thickness.", "The cut leaves half of one plane on each side, and a face that ends in a whole plane can have very different values.", "The slab is bare and stoichiometric. A learned potential (PET-OMat) chose its cut and starting positions, from which r²SCAN+rVV10 relaxed it, with its middle held. A reconstruction may have been missed, and no other thickness was tried.", "The values leave out spin–orbit coupling."], "caution": "Some of these results are doubtful; see the notes after them.", "structure": {"cell": {"a": 4.774, "c": 8.475}, "sites": [["Ba", "1a", 0, 0, 0], ["Ca", "1b", 0, 0, 0.5], ["Ag", "2d", "1/3", "2/3", 0.3], ["Sb", "2d", "1/3", "2/3", 0.7315]], "relaxed_in": "r²SCAN+rVV10", "starting_structure": "a calculated one from the Alexandria database", "slab": {"atoms": 48, "thickness_A": 16.5, "surface_cell": {"a": 8.48, "b": 9.55, "gamma": 90.0}}}, "values": {"surface_energy_J_per_m2": 0.98, "work_function_eV": null, "tensile_surface_stress_averaged_over_directions_N_per_m": 0.0, "outer_atoms_move_out_from_slab_middle_A": {"Ba": -0.36, "Ca": -0.44}}, "ground_state": {"method": "r²SCAN+rVV10", "program": "dft", "energy_above_hull_meV_per_atom": 1, "magnetic_order": "none"}, "notes_on_the_results": {"notes": ["Those differ slightly, which adds to the error of any difference between the runs, and can by itself fail a check.", "The crystal has next to no gap, but the slab has one of 0.49 eV, and its Fermi level is taken at the middle of that. So its levels are unreliable, and aren't given as values.", "The cut breaks 7.4 Ba–Ag (3.75 Å), 7.4 Ba–Sb (3.57 Å), 7.4 Ca–Ag (3.24 Å), 7.4 Ca–Sb (3.38 Å) and 4.9 Ag–Sb (2.77 Å) bonds per nm², for the two new faces together.", "Another cut of this face gives 1.0 J/m².", "The remaining notes are on the crystal's structure and ground state.", "In r²SCAN+rVV10, a gap as narrow as this crystal's is often half the real one, or less."]}, "run_times": {"this_property": ["The learned potential PET-OMat, first guess at the structure, which DFT may not use (6 atoms): 7 s on 4 vCPUs (Intel Xeon).", "The learned potential PET-OMat, screening and relaxations of candidate slabs, 3 runs (at most 112 atoms): from 24 s (1 face) to 3.8 min (12 faces) on 16 vCPUs, summing to 5.0 min.", "r²SCAN+rVV10 relaxation in a fixed cell, 5 runs (cell with vacuum): from 55 s (24 atoms, 40 k-points, 4 steps) to 89 s (48 atoms, 20 k-points, 7 steps) on 16 vCPUs, summing to 5.7 min.", "r²SCAN+rVV10 single point, 8 runs: from 32 s (6 atoms, 1,344 k-points) to 81 s (12 atoms, 672 k-points) on 16 vCPUs, summing to 7.6 min.", "r²SCAN+rVV10 single point (24 atoms, 84 k-points, cell with vacuum): 2.4 min on 16 vCPUs (AMD EPYC).", "r²SCAN+rVV10 single point with band energies, 3 runs (cell with vacuum): from 40 s to 2.3 min (both of those: 24 atoms, 84 k-points, bands at 22 k-points) on 16 vCPUs, summing to 4.6 min.", "Together these used 6.7 vCPU-hours.", "These runs were for 5 cuts of its faces together."]}}